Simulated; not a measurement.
{"formula": "CdZn2Se3", "space_group": "Cc", "property": "dielectric response", "method": {"name": "r²SCAN perturbation theory for the field, and r²SCAN+rVV10 finite displacements for the vibrations, at 0 K", "program": "dft", "known_error": "In our tests against measurements, in r²SCAN, electronic permittivities of main-group and closed-shell compounds were typically 4% too high (65 crystals), and static ones under 20 were 4% off (85, mostly measured at room temperature)."}, "notes": ["The indices and the reflectance, at normal incidence, hold well below the gap and above the vibrations, and the polarisability is by Clausius and Mossotti's relation. A single permittivity is a mean over directions, and the single index and the reflectance follow from the mean electronic permittivity. The principal indices are listed lowest first, and the birefringence is their spread.", "Tensors have x along a and y in the plane of a and b, and a Born tensor is that of the atom at its site's listed position, with a row for each direction of the field. An element's sites are numbered in the structure's order.", "The listed frequencies are harmonic, at Γ and transverse, with each degenerate set given once. Stability away from Γ wasn't calculated.", "The static permittivity is for a cell that keeps its shape, so it leaves out any part from a piezoelectric strain.", "The remaining notes are on the crystal's structure and ground state.", "The gap in r²SCAN+rVV10 is typically 20 to 30% too narrow, by our tests."], "structure": {"cell": {"a": 7.084, "b": 12.316, "c": 7.061, "beta": 109.12}, "sites": [["Cd", "4a", 0, 0.0866, 0], ["Zn", "4a", 0.0004, 0.4169, 0.0027], ["Zn", "4a", 0.0014, 0.2546, 0.5036], ["Se", "4a", 0.1069, 0.4185, 0.37], ["Se", "4a", 0.1348, 0.2615, 0.8719], ["Se", "4a", 0.1373, 0.0938, 0.3931]], "relaxed_in": "r²SCAN+rVV10", "starting_structure": "a calculated one from the Alexandria database"}, "values": {"static_permittivity": 9.63, "electronic_permittivity": 6.47, "ionic_permittivity": 3.16, "refractive_index": 2.54, "principal_refractive_indices": [2.534, 2.548, 2.549], "birefringence": 0.015, "reflectance_below_the_gap": 0.19, "electronic_polarisability_Å3_per_formula_unit": 22.4, "static_permittivity_tensor": [[9.63, 0, 0.04], [0, 9.63, 0], [0.04, 0, 9.62]], "electronic_permittivity_tensor": [[6.48, 0, 0.03], [0, 6.49, 0], [0.03, 0, 6.44]], "born_charges_e": [{"site": "Cd", "mean": 2.19, "tensor": [[2.19, 0, 0.04], [-0.01, 2.23, -0.02], [0.03, 0.04, 2.15]]}, {"site": "Zn1", "mean": 2.07, "tensor": [[2.1, 0.04, -0.08], [-0.03, 2.04, -0.01], [-0.08, 0.02, 2.08]]}, {"site": "Zn2", "mean": 2.08, "tensor": [[2.06, 0.04, 0.07], [-0.03, 2.09, -0.03], [0.07, 0.05, 2.09]]}, {"site": "Se1", "mean": -2.11, "tensor": [[-2.03, 0.02, 0.05], [0.01, -2.16, -0.01], [0.08, 0.01, -2.15]]}, {"site": "Se2", "mean": -2.11, "tensor": [[-2.13, 0.1, -0.06], [0.09, -2.05, -0.06], [-0.05, 0, -2.15]]}, {"site": "Se3", "mean": -2.12, "tensor": [[-2.19, 0.09, -0.02], [0.08, -2.15, -0.05], [-0.05, -0.03, -2.02]]}], "infrared_active_frequencies_cm-1": [42, 44, 52, 57, 64, 67, 77, 80, 86, 87, 149, 150, 157, 158, 161, 177, 178, 184, 187, 188, 190, 195, 200, 201, 204, 205, 207, 210, 211, 216, 218, 224, 225], "permittivity_that_each_adds": [0.0, 0.0, 0.0, 0.02, 0.01, 0.01, 0.02, 0.0, 0.01, 0.0, 0.02, 0.06, 0.01, 0.02, 0.02, 0.19, 0.12, 0.44, 0.06, 0.32, 0.17, 0.23, 0.21, 0.56, 0.26, 0.03, 0.02, 0.03, 0.12, 0.04, 0.03, 0.09, 0.04], "other_optical_frequencies_cm-1": [], "highest_polar_longitudinal_frequency_cm-1": 243}, "ground_state": {"method": "r²SCAN+rVV10", "program": "dft", "energy_above_hull_meV_per_atom": 7, "magnetic_order": "none"}, "notes_on_the_results": {"notes": ["Of the 3.16 that the ions add to the mean permittivity, 0.56 comes from the vibration at 201 cm⁻¹ (kinetic energy 52% Zn and 47% Se), 0.44 from that at 184 cm⁻¹ (67% Se, 23% Cd and 10% Zn) and 0.32 from that at 188 cm⁻¹ (73% Se and 18% Cd). The lowest vibration that adds 0.1 or more is at 177 cm⁻¹ (76% Se and 21% Cd), and adds 0.19. The polar vibrations' mean frequency, weighted by what each adds and taken over inverse squares, is 193 cm⁻¹. That leaves out those under 150 cm⁻¹, which together add only 0.09.", "The lowest optical vibration's kinetic energy is 47% Cd, 38% Se and 15% Zn, and the highest one's 64% Se and 35% Zn."]}, "run_times": {"this_property": ["r²SCAN+rVV10 finite-difference Γ-point phonons with their ground state (12 atoms, 60 k-points): 4.1 min on 16 vCPUs (AMD EPYC).", "r²SCAN DFPT permittivity and Born charges with their ground state (12 atoms, 60 k-points, 5×5×5 k-mesh for the density and further k-points of its own for the field's response): 4.4 min on 4 vCPUs (AMD EPYC 9R05).", "Together these used 83 vCPU-minutes."]}}